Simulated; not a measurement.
{"material": "amorphous SiO₂/largely crystalline HfO₂ with an oxide layer of 50% Lu and 50% Pa", "family": "dipole layers between amorphous silica and largely crystalline hafnia", "design": {"dopant": "Lu", "codopant": "Pa", "share": 50}, "added_cations_1e14_per_cm2": {"Lu": 3.63, "Pa": 3.63}, "method": "Learned potentials made this structure. NEP89 quenched the two films, and PET-MAD relaxed them, and then, with every mass set to 25 u, melted the middle of the stack at 5000 K, held it at 3200 K for 4.5 ps, cooled it to 1400 K in 9 ps and then to 100 K, and relaxed it. r²SCAN at 500 eV (PAW, Γ point, dipole correction) then relaxed it for up to 12 steps, towards 0.12 eV/Å. Atoms tagged 0 stayed where the potentials put them, and those tagged 2 moved as one body. The undoped stacks' and crystalline oxides' values were calculated beforehand in the DFT code, with the same PAW files. A threshold shift is the vacuum step of a blank, which is the same stack with a layer of HfO₂, less this stack's.", "check_against_measurements": "This method missed its check: for six elements, differences between mean shifts were 0.32 V off, where 0.25 was allowed and predicting no change gives 0.44. That supports a large change's direction, and not its size. The other quantities are unchecked. No measured shift was compared for Lu. No measured shift was compared for Pa.", "limits": "There is no silicon channel, gate metal or fixed charge, and the layer was put at the interface by hand. The potentials have no explicit long-range electrostatics. PET-MAD's energies favour large dipoles more than r²SCAN's do, so it probably exaggerates differences between layers. The slab's free faces can set its gap. The melt's height is fixed by an assumed volume for each oxide, which the added thickness mostly repeats.", "note": "This is one small glass. Its step scatters from glass to glass by 0.6 to 1.2 V, depending on the layer, so only the mean of many is a prediction. A state's shares are as the DFT code divides it among the atoms, and another division would give other shares.", "zero_of_the_shifts": "The blank only adds HfO₂ to HfO₂, which should shift nothing, yet its vacuum step lies 0.26 ± 0.05 V from that of the stack with no layer, for an unknown cause. So the zero of these shifts is unsure by about that much, and those from the blank were mostly more negative than the measured ones.", "threshold_shift_of_all_cells_V": {"mean": 0.011, "standard_error": 0.061, "cells": 128, "mean_from_the_stack_with_no_layer": 0.276}, "r2SCAN": {"vacuum_step_hafnia_less_silica_eV": -1.277, "slab_gap_eV": 2.736, "highest_filled_state_shares": {"Si": 0.0, "O": 0.95, "Hf": 0.04, "Pa": 0.0, "Lu": 0.0}, "lowest_empty_state_shares": {"Si": 0.0, "O": 0.09, "Hf": 0.01, "Pa": 0.91, "Lu": 0.0}, "threshold_shift_V": -0.267, "largest_force_left_eV_per_angstrom": 0.419, "dopants": {"Lu": {"effective_coordination_number": 4.8, "oxygen_bond_angstrom": 2.178, "share_of_its_oxygens_on_Si": 0.59, "share_of_its_oxygens_on_Hf": 0.53}, "Pa": {"effective_coordination_number": 4.75, "oxygen_bond_angstrom": 2.151, "share_of_its_oxygens_on_Si": 0.27, "share_of_its_oxygens_on_Hf": 0.77}}, "Si_O_Si_bridges": 37, "oxygens_on_one_Si": 22, "O_O_bonds": 0}, "structure_from_the_learned_potentials": {"cell_angstrom": [10.5, 10.5, 29.0], "elements": "Si O Si Si Si O O O O Si O O Si O O O O O Si O O Si O O Si Si O Si O Si O O O O Si O O Si O Si O O O Si Si O Si Si Si O Si O O O Si O O O O O O O O Si O O O O O Si O O Hf O Hf O O O O O O Hf O O O Hf Hf O Hf O O Hf Hf Hf O O Hf O Hf O O Hf Hf Hf O Hf O O O Hf O O Hf Hf Hf O O O O O O Hf O O Hf O O O O O O O O O O Hf O O Hf Hf O O O O Pa Pa Pa Lu Lu O O O O O O O O O Lu O Pa O O Lu O O O O", "tags": "000010011100010000011100110110011101101110000110110000111001101111001000221212122212212122222111211121122122221122122121122111222221111112111111111111111111111111111111", "positions_angstrom": [[8.664, 9.329, 6.21], [10.185, 8.838, 6.149], [7.684, 6.596, 6.063], [7.259, 2.282, 8.489], [8.934, 8.158, 13.805], [2.057, 10.131, 6.131], [5.978, 1.662, 7.695], [3.086, 5.047, 11.818], [7.319, 3.931, 18.945], [2.786, 2.381, 9.07], [9.453, 3.037, 5.216], [3.985, 9.291, 7.606], [4.941, 5.082, 6.236], [9.9, 10.145, 9.833], [10.035, 4.465, 7.465], [1.264, 8.725, 8.195], [8.048, 9.364, 7.73], [1.68, 3.224, 8.262], [7.469, 8.053, 8.53], [2.562, 4.032, 18.155], [3.515, 7.26, 9.296], [2.143, 5.422, 18.932], [6.226, 5.941, 5.72], [8.746, 0.332, 5.6], [5.306, 4.332, 9.133], [4.629, 4.526, 11.953], [8.416, 2.32, 7.374], [8.9, 0.722, 10.593], [4.17, 3.197, 9.213], [5.539, 1.998, 6.15], [4.389, 0.881, 5.879], [6.403, 0.505, 14.071], [0.281, 7.668, 10.27], [7.722, 1.27, 9.64], [3.386, 0.126, 6.92], [2.271, 2.08, 10.572], [0.876, 5.056, 9.925], [2.026, 5.938, 6.084], [10.103, 7.974, 14.912], [3.213, 9.342, 11.398], [6.813, 3.73, 9.011], [6.88, 1.986, 5.227], [7.811, 8.13, 5.462], [4.512, 8.522, 8.908], [0.859, 4.606, 8.379], [9.821, 1.969, 11.046], [7.894, 0.449, 13.454], [1.22, 8.806, 6.573], [8.135, 4.724, 16.175], [5.337, 5.094, 10.561], [9.922, 4.499, 5.836], [8.8, 5.603, 5.441], [1.813, 5.718, 7.685], [5.887, 7.891, 8.389], [9.27, 7.359, 10.984], [9.472, 8.292, 12.299], [3.473, 10.239, 12.721], [4.932, 5.23, 7.84], [3.539, 5.602, 5.618], [1.933, 9.822, 10.455], [8.07, 0.136, 11.87], [0.9, 5.006, 5.32], [4.493, 9.366, 10.323], [0.699, 9.179, 9.658], [8.101, 7.976, 10.01], [7.743, 7.116, 13.895], [4.967, 3.49, 5.926], [1.839, 7.519, 5.831], [5.529, 5.246, 13.145], [8.409, 1.913, 5.803], [7.998, 6.759, 7.678], [3.024, 1.074, 8.164], [6.244, 5.513, 22.258], [7.356, 3.763, 21.967], [4.63, 0.206, 19.503], [10.077, 0.26, 21.77], [0.947, 1.889, 20.081], [7.686, 2.014, 23.781], [0.861, 0.098, 12.865], [4.877, 2.01, 23.733], [10.076, 3.756, 21.766], [3.58, 0.26, 23.356], [0.576, 3.319, 14.056], [2.108, 0.259, 21.964], [7.357, 0.265, 21.968], [1.752, 9.04, 18.324], [0.992, 2.01, 22.247], [5.677, 7.637, 17.969], [0.994, 9.01, 22.249], [2.435, 9.011, 23.779], [2.435, 2.013, 23.773], [8.832, 3.76, 23.354], [0.994, 5.509, 22.248], [7.353, 1.785, 18.122], [6.182, 1.753, 20.025], [8.475, 9.658, 14.304], [6.245, 9.014, 22.256], [1.915, 8.816, 16.076], [7.545, 8.221, 18.679], [5.931, 5.614, 20.158], [4.828, 0.263, 21.774], [4.71, 7.29, 19.705], [2.302, 6.404, 10.569], [8.831, 0.262, 23.356], [7.688, 5.511, 23.784], [9.664, 2.287, 15.486], [10.129, 2.011, 23.726], [4.878, 5.512, 23.732], [2.106, 7.26, 21.966], [6.241, 2.013, 22.257], [0.782, 5.234, 19.818], [10.378, 8.247, 17.638], [3.58, 7.259, 23.358], [3.578, 3.76, 23.357], [9.968, 0.376, 19.72], [10.075, 7.259, 21.766], [4.878, 9.01, 23.729], [0.501, 0.26, 17.958], [2.435, 5.51, 23.778], [6.098, 8.909, 20.128], [3.018, 0.261, 18.087], [8.834, 7.261, 23.357], [7.688, 9.017, 23.783], [8.458, 6.553, 19.367], [1.937, 1.942, 18.403], [9.06, 2.195, 19.189], [4.827, 7.261, 21.773], [10.13, 5.508, 23.723], [4.827, 3.76, 21.774], [2.107, 3.762, 21.961], [10.13, 9.006, 23.725], [8.548, 0.828, 16.601], [3.447, 5.647, 19.856], [2.065, 6.794, 18.054], [3.636, 2.04, 19.672], [2.106, 10.203, 14.534], [0.926, 2.725, 16.686], [7.356, 7.264, 21.973], [9.679, 9.641, 16.382], [2.183, 3.547, 15.304], [5.517, 2.803, 17.687], [3.489, 8.876, 19.568], [2.473, 1.722, 14.159], [8.781, 1.75, 13.776], [1.041, 2.0, 12.29], [5.702, 9.326, 15.985], [9.147, 4.625, 19.315], [4.607, 1.657, 13.812], [4.808, 5.55, 15.165], [6.665, 5.337, 16.126], [2.735, 7.858, 11.873], [0.79, 9.264, 20.085], [9.374, 5.352, 17.098], [8.752, 4.421, 14.687], [8.327, 10.042, 19.022], [7.763, 8.671, 16.705], [4.743, 2.951, 12.186], [0.332, 0.474, 15.326], [7.73, 5.278, 13.041], [4.174, 3.436, 15.089], [5.016, 3.734, 19.394], [5.871, 0.114, 17.838], [4.945, 7.75, 15.144], [0.869, 6.841, 16.204], [2.405, 5.512, 15.383], [8.911, 5.882, 11.438], [4.033, 10.481, 15.363], [8.159, 3.145, 16.686]]}, "structure_after_r2SCAN": {"cell_angstrom": [10.5, 10.5, 29.0], "elements": "Si O Si Si Si O O O O Si O O Si O O O O O Si O O Si O O Si Si O Si O Si O O O O Si O O Si O Si O O O Si Si O Si Si Si O Si O O O Si O O O O O O O O Si O O O O O Si O O Hf O Hf O O O O O O Hf O O O Hf Hf O Hf O O Hf Hf Hf O O Hf O Hf O O Hf Hf Hf O Hf O O O Hf O O Hf Hf Hf O O O O O O Hf O O Hf O O O O O O O O O O Hf O O Hf Hf O O O O Pa Pa Pa Lu Lu O O O O O O O O O Lu O Pa O O Lu O O O O", "tags": "000010011100010000011100110110011101101110000110110000111001101111001000221212122212212122222111211121122122221122122121122111222221111112111111111111111111111111111111", "positions_angstrom": [[8.664, 9.329, 6.21], [10.185, 8.838, 6.149], [7.684, 6.596, 6.063], [7.259, 2.282, 8.489], [9.054, 8.733, 13.688], [2.057, 10.131, 6.131], [5.978, 1.662, 7.695], [3.127, 5.039, 11.753], [7.544, 4.65, 18.774], [2.83, 2.403, 9.043], [9.453, 3.037, 5.216], [3.985, 9.291, 7.606], [4.941, 5.082, 6.236], [9.918, 10.177, 9.783], [10.035, 4.465, 7.465], [1.264, 8.725, 8.195], [8.048, 9.364, 7.73], [1.68, 3.224, 8.262], [7.469, 8.053, 8.53], [2.834, 4.751, 18.031], [3.494, 7.266, 9.242], [2.411, 6.175, 18.755], [6.226, 5.941, 5.72], [8.746, 0.332, 5.6], [5.333, 4.372, 9.132], [4.75, 4.891, 11.916], [8.416, 2.32, 7.374], [8.98, 0.839, 10.483], [4.202, 3.233, 9.235], [5.539, 1.998, 6.15], [4.389, 0.881, 5.879], [6.659, 1.014, 14.104], [0.286, 7.68, 10.231], [7.716, 1.216, 9.572], [3.386, 0.126, 6.92], [2.378, 2.107, 10.56], [0.841, 5.014, 9.94], [2.026, 5.938, 6.084], [10.186, 8.427, 14.792], [3.187, 9.29, 11.387], [6.824, 3.726, 9.046], [6.88, 1.986, 5.227], [7.811, 8.13, 5.462], [4.512, 8.522, 8.908], [0.859, 4.606, 8.379], [9.919, 2.122, 10.743], [8.103, 1.009, 13.362], [1.22, 8.806, 6.573], [8.341, 5.38, 16.036], [5.35, 5.318, 10.447], [9.922, 4.499, 5.836], [8.8, 5.603, 5.441], [1.813, 5.718, 7.685], [5.887, 7.891, 8.389], [9.299, 7.54, 11.008], [9.591, 8.634, 12.178], [3.433, 10.101, 12.75], [4.932, 5.23, 7.84], [3.539, 5.602, 5.618], [1.93, 9.813, 10.458], [8.175, 0.463, 11.852], [0.9, 5.006, 5.32], [4.482, 9.341, 10.334], [0.706, 9.204, 9.64], [8.1, 8.031, 10.012], [7.7, 7.901, 13.808], [4.967, 3.49, 5.926], [1.839, 7.519, 5.831], [5.399, 5.955, 13.022], [8.409, 1.913, 5.803], [7.998, 6.759, 7.678], [3.024, 1.074, 8.164], [6.544, 6.267, 22.048], [7.656, 4.517, 21.757], [4.907, 0.903, 19.306], [10.378, 1.014, 21.56], [1.224, 2.646, 19.863], [7.987, 2.768, 23.571], [1.001, 0.592, 12.725], [5.178, 2.764, 23.523], [10.376, 4.51, 21.555], [3.88, 1.014, 23.146], [0.698, 3.892, 13.781], [2.408, 1.013, 21.754], [7.658, 1.019, 21.758], [2.018, 9.747, 18.14], [1.293, 2.764, 22.036], [6.229, 8.327, 17.785], [1.294, 9.764, 22.039], [2.736, 9.765, 23.569], [2.735, 2.767, 23.562], [9.132, 4.514, 23.144], [1.294, 6.263, 22.038], [7.608, 2.46, 17.963], [6.439, 2.499, 19.817], [8.887, 10.303, 14.161], [6.545, 9.768, 22.046], [1.751, 9.562, 15.989], [8.131, 8.941, 18.43], [6.23, 6.322, 19.971], [5.128, 1.017, 21.563], [5.175, 8.044, 19.493], [2.281, 6.411, 10.487], [9.132, 1.016, 23.146], [7.989, 6.265, 23.573], [9.835, 2.971, 15.271], [10.43, 2.765, 23.516], [5.179, 6.266, 23.522], [2.407, 8.014, 21.755], [6.542, 2.767, 22.047], [1.09, 5.962, 19.687], [10.282, 8.97, 17.62], [3.881, 8.013, 23.147], [3.878, 4.514, 23.146], [10.266, 1.134, 19.52], [10.375, 8.013, 21.556], [5.178, 9.764, 23.519], [0.77, 0.991, 17.762], [2.735, 6.264, 23.568], [6.414, 9.69, 19.931], [3.261, 0.97, 17.932], [9.134, 8.015, 23.147], [7.988, 9.771, 23.573], [8.775, 7.158, 19.311], [2.219, 2.684, 18.199], [9.313, 2.954, 19.05], [5.127, 8.015, 21.563], [10.43, 6.262, 23.512], [5.127, 4.514, 21.564], [2.407, 4.516, 21.751], [10.43, 9.76, 23.515], [8.837, 1.53, 16.42], [3.806, 6.476, 19.507], [2.168, 7.516, 17.851], [3.907, 2.748, 19.481], [2.327, 10.803, 14.357], [1.137, 3.495, 16.469], [7.656, 8.018, 21.763], [9.994, 10.355, 16.134], [2.264, 4.177, 14.974], [5.775, 3.523, 17.494], [3.829, 9.514, 19.206], [2.743, 2.299, 13.765], [8.939, 2.374, 13.545], [1.014, 2.468, 12.105], [5.961, 9.908, 15.895], [9.368, 5.252, 19.323], [4.9, 2.331, 14.035], [4.773, 6.244, 15.048], [6.861, 5.908, 15.656], [2.726, 7.786, 11.813], [1.08, 10.006, 19.881], [9.492, 6.114, 16.961], [9.056, 5.072, 14.59], [8.575, 10.855, 18.864], [8.026, 9.486, 16.478], [5.295, 3.439, 12.333], [0.578, 1.273, 15.091], [7.626, 5.907, 13.216], [4.271, 4.098, 15.076], [5.26, 4.448, 19.198], [6.103, 0.824, 17.627], [4.9, 8.348, 15.349], [0.794, 7.346, 16.172], [2.407, 6.13, 15.209], [8.929, 6.137, 11.626], [4.23, 11.066, 15.249], [8.376, 3.829, 16.554]]}, "run_times": ["melt and quench of 2 cells with the learned potential PET-MAD, 64 runs (168 atoms): 2,762 to 5,632 s each on 4 vCPUs (AMD EPYC, Intel Xeon).", "r²SCAN relaxation, 128 runs (168 atoms): 359 to 2,607 s each on 16 vCPUs (AMD EPYC, Intel Xeon).", "HSE06 single point, 4 runs (168 atoms): 468 to 1,078 s each on 16 vCPUs (AMD EPYC, Intel Xeon)."]}